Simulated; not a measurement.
{"step": "SiHOC(CH3)(CHC(CH3)(O))* → acac* + SiH*", "abbreviations": {"acac": "acetylacetonate, C5H7O2"}, "face": "Rh(100)", "about": "Part of a network of reactions for the thermal atomic layer deposition of Rh on itself. The slab was cut from the crystal at rev-vdW-DF2's lattice (a = 3.811 Å), and is 7.6 Å thick, with its lowest 60% of atoms held. In rev-vdW-DF2 its surface energy is 14% above that of the lowest face that was tried, (111). In rev-vdW-DF2's tests of this slab with Cl, CO and an adatom, a finer k-mesh than the energies' moved an energy of adsorption by up to 0.01 eV (0.6%), a wider cell (where the site was the same) by 0.007 eV (0.4%), and more held layers by 0.02 eV (1.1%), where the percentages are of those energies' mean size.", "method": "Plane-wave PAW DFT in our DFT code. rev-vdW-DF2 made the structures and vibrations, from starts that learned potentials proposed, and r²SCAN+rVV10, optB88-vdW and RPBE are single points on those structures. optB88-vdW is close kin to rev-vdW-DF2, so their agreement shows little, and RPBE has no dispersion, so it binds large fragments too weakly. A star marks what is adsorbed. Each fragment is alone in its cell on a clean face, where a film that grows is crowded and rough. Energies are electronic, with no zero-point energy unless they say so. The slab is Rh80, with its lowest 48 atoms held, in a cell of 1.16 nm² by 25 Å, with a dipole correction. Its k-mesh is 2×2 shifted for structures and 3×3 for energies, which are extrapolated from a Gaussian smearing of 0.2 eV. Each energy had a search for lower electronic states. rev-vdW-DF2's also tested for a magnet, and the other methods have spin only where it found one. Wavenumbers are with the slab held still, so by the reduced mass the stretch of a bond to one of its atoms is too low, by up to about half where that atom is much the lighter. Reactants and products are each at their lowest found, and apart, from runs that aren't among those timed here. Atoms count as bonded within 1.22 times the sum of their covalent radii plus 0.1 Å, and hollows of different stacking aren't told apart.", "search": "The learned potential PET-MAD began 18 scans and 40 guesses with the bonds half made, and refined the lowest, which it also tried at 24 other places. Another learned potential climbed from 32 copies of the lowest tops. DFT tried 4 of the lowest paths, and a lower one may exist. Moves between sites and conformers are taken to be faster than the step. One calculator jumped between all these structures, which is the likely cause of any warning on its trajectory's energy.", "known_errors": ["Against 15 barriers of small molecules on Ru, Rh, Ir and NiAl, derived from measurements (three are those of functionals that match molecular beams, one of them RPBE), the mean absolute error was 0.41 eV (46% of the mean size) in rev-vdW-DF2, 0.50 (55%) in r²SCAN+rVV10, 0.35 (39%) in optB88-vdW and 0.16 (18%) in RPBE. On average rev-vdW-DF2 put the 7 from the gas 0.56 eV (77%) too low, the 5 splittings on the surface 0.29 eV (31%) too low and the 3 recombinations 0.28 eV (22%) too high. In rev-vdW-DF2, 29 differences between them of over 0.2 eV (0.87 on average) were 58% off, and 86% had the right sign. So rev-vdW-DF2 missed our pass mark (0.2 eV and 25%, with differences under 50% off and 85% right in sign). RPBE met it. Trends between faces are barely tested. No measured case had a halogen, a precursor or a large ligand, or was on Mo or a silicide.", "A random 162 steps were searched again on PET-MAD alone, about three times as hard and from another seed. In rev-vdW-DF2 its top was over 0.1 eV lower (about 14% of a typical barrier) in 24, and that much higher in 11. Only 10 of the lower ones were converged saddles that lead to the products, and those were at most 0.5 eV lower.", "As a test of the program alone, VASP made r²SCAN+rVV10 single points on the same structures for 1099 steps of smaller fragments without spin. Its barriers differed from our DFT code's by a mean 0.004 eV (0.6% of their mean size), and by at most 0.03."], "outcome": "The top is a saddle that was converged on DFT's forces, with a negative curvature along its mode. DFT relaxations from its two sides gave the structures before and after it. Those could stop at 0.05 eV/Å, so either may be a shelf and no true minimum.", "top_above_the_reactants_eV": {"rev-vdW-DF2": 0.34, "r²SCAN+rVV10": 0.45, "optB88-vdW": 0.31, "RPBE": 0.21, "range": "0.24 eV, 73% of their mean size (0.14 eV without RPBE)"}, "reaction_energy_eV": {"rev-vdW-DF2": -0.36, "r²SCAN+rVV10": -0.37, "optB88-vdW": -0.34, "RPBE": -0.5, "range": "0.16 eV, 41% of their mean size (0.03 eV without RPBE)", "signs": "agree"}, "rates": {"about": "By transition-state theory, at kT/h over the highest in free energy of the top and the two sides, with no tunnelling, diffusion or count of equivalent paths. Where two fragments meet, a constant is per site, and is to be multiplied by both coverages. The adsorbate's atoms vibrate harmonically on a rigid slab, with imaginary modes and those under 50 cm⁻¹ raised to that, which understates the entropy of what is loosely bound.", "°C": [200, 300, 400], "forward": {"rev-vdW-DF2_zero_point_change_to_the_top_eV": 0.0, "rev-vdW-DF2_prefactor_over_the_top_at_300_°C_per_s": "4.5e+12", "log10_rate_constant_per_s": {"rev-vdW-DF2": [9.0, 9.6, 10.1], "r²SCAN+rVV10": [7.8, 8.7, 9.3], "optB88-vdW": [9.3, 9.9, 10.3], "RPBE": [10.4, 10.8, 11.1], "range": [2.6, 2.1, 1.8], "range_without_RPBE": [1.5, 1.2, 1.0]}}, "backward": {"rev-vdW-DF2_zero_point_change_to_the_top_eV": 0.01, "rev-vdW-DF2_prefactor_over_the_top_at_300_°C_per_s": "4.0e+12", "log10_rate_constant_per_s": {"rev-vdW-DF2": [5.0, 6.3, 7.3], "r²SCAN+rVV10": [3.7, 5.3, 6.3], "optB88-vdW": [5.5, 6.7, 7.6], "RPBE": [4.9, 6.3, 7.2], "range": [1.8, 1.4, 1.3], "range_without_RPBE": [1.8, 1.4, 1.3]}}}, "in_rev-vdW-DF2": {"apart": {"SiHOC(CH3)(CHC(CH3)(O))*": "C to 1 Rh (×3); O to 2 Rh; Si to 4 Rh", "acac*": "C to 1 Rh (×2); O to 1 Rh (×2); C to 2 Rh", "SiH*": "Si to 4 Rh"}, "along_the_path": {"before": {"eV_against_the_top_on_the_structures_mesh": -0.05, "parting_O14–Si15_Å": 1.87, "bonded": "C to 1 Rh (×2); O to 2 Rh; Si to 4 Rh"}, "top": {"eV_against_the_top_on_the_structures_mesh": 0.0, "parting_O14–Si15_Å": 2.29, "bonded": "C to 1 Rh (×2); O to 2 Rh; Si to 4 Rh"}, "after": {"eV_against_the_top_on_the_structures_mesh": -0.05, "parting_O14–Si15_Å": 2.99, "bonded": "C to 1 Rh (×2); O to 2 Rh; Si to 4 Rh"}}, "at_the_top": {"bonds_to_the_slab_Å": {"C5–Rh(s)": [2.2], "O6–Rh(s)": [2.07, 2.12], "C7–Rh(s)": [2.16], "Si15–Rh(s)": [2.37, 2.37, 2.45, 2.48]}, "own_bonds_Å": {"C1–C5": 1.52, "C5–O6": 1.39, "C5–C7": 1.49, "C7–C9": 1.46, "C9–C10": 1.51, "C9–O14": 1.26, "Si15–H16": 1.5}, "bader_charge_e": 0.08, "bader_charges_e": {"C1": 0.03, "C5": 0.43, "O6": -0.95, "C7": -0.13, "C9": 0.82, "C10": 0.0, "O14": -1.15, "Si15": 1.43}, "work_function_eV": {"clean": 5.37, "with_it": 4.77}, "d_band_centre_of_the_bonded_atoms_when_clean_eV": -1.69, "largest_move_of_a_slab_atom_Å": 0.23, "wavenumbers_cm-1": "69i 75 108 141 149 152 163 205 218 237 260 285 320 323 405 424 506 514 527 579 599 718 746 831 910 937 966 989 1004 1075 1141 1170 1307 1336 1343 1399 1419 1421 1425 1474 2081 2914 2922 2932 2997 3000 3033 3054", "structure_Å": "C1 0.00 0.00 3.16; H2 0.89 -0.58 2.88; H3 0.32 0.97 3.57; H4 -0.54 -0.55 3.95; C5 -0.94 0.15 1.98; O6 -1.34 -1.12 1.57; C7 -2.09 1.10 2.09; H8 -3.02 0.62 2.45; C9 -1.87 2.43 2.65; C10 -3.03 3.12 3.31; H11 -2.97 4.21 3.14; H12 -2.96 2.96 4.40; H13 -4.00 2.74 2.97; O14 -0.75 3.00 2.69; Si15 1.18 2.62 1.52; H16 1.71 2.65 2.93; Rh(s) -0.10 1.13 0.20; Rh(s) -2.80 -1.44 0.07; Rh(s) -0.01 -1.52 0.04; Rh(s) -2.78 1.29 0.05; Rh(s) -0.08 3.95 0.02; Rh(s) 2.62 1.24 0.04; Rh(s) 2.62 3.94 0.03"}}, "run_times": ["a search for a fragment's poses with the learned potential PET-MAD (96 atoms): 1,242 s on 16 vCPUs (Intel Xeon).", "a search for a step's saddles with the learned potential PET-MAD (96 atoms): 1,193 s on 16 vCPUs (AMD EPYC).", "rev-vdW-DF2 search for a saddle and its ends in our DFT code, with the learned potential PET-MAD choosing the steps, 2 runs (96 atoms): 493 to 1,275 s each on 16 vCPUs (AMD EPYC).", "rev-vdW-DF2 relaxation of a slab in our DFT code (80 atoms): 67 s on 16 vCPUs (Intel Xeon).", "rev-vdW-DF2 single point on a slab in our DFT code, with a search for lower electronic states, 3 runs (80 to 96 atoms): 36 to 1,622 s each on 16 vCPUs (AMD EPYC, Intel Xeon).", "r²SCAN+rVV10 single point on a slab in our DFT code, with a search for lower electronic states, 2 runs (80 to 96 atoms): 157 to 250 s each on 16 vCPUs (AMD EPYC).", "optB88-vdW single point on a slab in our DFT code, with a search for lower electronic states, 2 runs (80 to 96 atoms): 129 to 219 s each on 16 vCPUs (Intel Xeon).", "RPBE single point on a slab in our DFT code, with a search for lower electronic states, 2 runs (80 to 96 atoms): 73 to 153 s each on 16 vCPUs (AMD EPYC, Intel Xeon).", "searches for saddles and their ends with a learned potential, and not DFT (96 atoms): 21 s on one shared H100.", "rev-vdW-DF2 force constants of an adsorbate by finite differences in our DFT code, 3 runs (96 atoms): 1,100 to 2,843 s each on 16 vCPUs (AMD EPYC, Intel Xeon)."]}